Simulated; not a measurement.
{"formula": "PbS3", "space_group": "P2_1/m", "property": "infrared spectrum", "method": {"name": "r²SCAN+rVV10, from the harmonic vibrations at Γ and the Born charges, with the response to a field in r²SCAN", "program": "dft", "known_error": "In our tests of r²SCAN on 200 measured infrared and Raman lines of 41 crystals, half of the frequencies were within 1.6% and nine in ten within 7%, soft ones worst, but no intensity was compared with a measurement."}, "notes": ["By symmetry, the optical modes are 8Ag + 4Bg, seen in Raman spectra alone; and 3Au + 6Bu, seen in infrared spectra alone.", "Only a few kinds of bond are examined in naming a mode's motion, so it may also stretch others.", "The lines are at their harmonic, transverse frequencies. Stability away from Γ wasn't calculated. Intensities are areas, averaged over directions and for a mole of the formula as it's written. A relative one has the largest as 100, and is null where symmetry forbids the line. Brackets give the direction of the field that is absorbed. Only the main shares of the kinetic energy are given.", "The values leave out spin–orbit coupling.", "The remaining notes are on the crystal's structure and ground state.", "Without spin–orbit coupling, the gap in r²SCAN+rVV10 of a compound of Pb, Bi or Po can be far wider than the real one, as it is in PbTe and Bi₂Te₃."], "structure": {"cell": {"a": 5.619, "b": 4.015, "c": 9.341, "beta": 105.21}, "sites": [["Pb", "2e", 0.1986, 0.25, 0.3607], ["S", "2e", 0.3483, 0.25, 0.861], ["S", "2e", 0.6947, 0.25, 0.9429], ["S", "2e", 0.7241, 0.25, 0.4414]], "relaxed_in": "r²SCAN+rVV10", "starting_structure": "a calculated one from the Alexandria database"}, "values": {"infrared_active_lines": 9, "strongest_line_cm-1": 103, "its_intensity_km_per_mol": 638, "total_intensity_km_per_mol": 1523, "highest_polar_longitudinal_frequency_cm-1": 665, "lines": [{"frequency_cm-1": 35, "symmetry": "Bu (⊥ b)", "relative_intensity": 0, "raman_active": false, "kinetic_energy": "S 82%, Pb 18%", "motion": "shifts S₂ groups"}, {"frequency_cm-1": 41, "symmetry": "Ag", "relative_intensity": null, "raman_active": true, "kinetic_energy": "Pb 95%"}, {"frequency_cm-1": 45, "symmetry": "Au (∥ b)", "relative_intensity": 0, "raman_active": false, "kinetic_energy": "S 83%, Pb 17%", "motion": "shifts S₂ groups"}, {"frequency_cm-1": 47, "symmetry": "Ag", "relative_intensity": null, "raman_active": true, "kinetic_energy": "S 92%"}, {"frequency_cm-1": 47, "symmetry": "Bg", "relative_intensity": null, "raman_active": true, "kinetic_energy": "Pb 93%"}, {"frequency_cm-1": 62, "symmetry": "Bu (⊥ b)", "relative_intensity": 0, "raman_active": false, "kinetic_energy": "S 81%, Pb 19%", "motion": "shifts S₂ groups"}, {"frequency_cm-1": 81, "symmetry": "Ag", "relative_intensity": null, "raman_active": true, "kinetic_energy": "Pb 89%"}, {"frequency_cm-1": 88, "symmetry": "Au (∥ b)", "relative_intensity": 0, "raman_active": false, "kinetic_energy": "S 97%", "motion": "turns S₂ groups"}, {"frequency_cm-1": 103, "symmetry": "Bu (⊥ b)", "relative_intensity": 100, "raman_active": false, "kinetic_energy": "S 86%", "motion": "stretches Pb–S"}, {"frequency_cm-1": 191, "symmetry": "Bu (⊥ b)", "relative_intensity": 1, "raman_active": false, "kinetic_energy": "S 100%", "motion": "turns S₂ groups"}, {"frequency_cm-1": 193, "symmetry": "Bg", "relative_intensity": null, "raman_active": true, "kinetic_energy": "S 100%", "motion": "shifts S₂ groups"}, {"frequency_cm-1": 195, "symmetry": "Au (∥ b)", "relative_intensity": 66, "raman_active": false, "kinetic_energy": "S 89%", "motion": "stretches Pb–S"}, {"frequency_cm-1": 210, "symmetry": "Bg", "relative_intensity": null, "raman_active": true, "kinetic_energy": "S 100%", "motion": "turns S₂ groups"}, {"frequency_cm-1": 219, "symmetry": "Bg", "relative_intensity": null, "raman_active": true, "kinetic_energy": "S 93%", "motion": "stretches Pb–S"}, {"frequency_cm-1": 232, "symmetry": "Ag", "relative_intensity": null, "raman_active": true, "kinetic_energy": "S 100%", "motion": "shifts S₂ groups"}, {"frequency_cm-1": 241, "symmetry": "Ag", "relative_intensity": null, "raman_active": true, "kinetic_energy": "S 99%", "motion": "stretches Pb–S"}, {"frequency_cm-1": 249, "symmetry": "Ag", "relative_intensity": null, "raman_active": true, "kinetic_energy": "S 92%", "motion": "stretches Pb–S"}, {"frequency_cm-1": 261, "symmetry": "Bu (⊥ b)", "relative_intensity": 32, "raman_active": false, "kinetic_energy": "S 88%", "motion": "stretches Pb–S"}, {"frequency_cm-1": 300, "symmetry": "Ag", "relative_intensity": null, "raman_active": true, "kinetic_energy": "S 100%"}, {"frequency_cm-1": 659, "symmetry": "Bu (⊥ b)", "relative_intensity": 38, "raman_active": false, "kinetic_energy": "S 100%", "motion": "stretches S–S"}, {"frequency_cm-1": 712, "symmetry": "Ag", "relative_intensity": null, "raman_active": true, "kinetic_energy": "S 100%", "motion": "stretches S–S"}]}, "ground_state": {"method": "r²SCAN+rVV10", "program": "dft", "energy_above_hull_meV_per_atom": 84, "magnetic_order": "none"}, "notes_on_the_results": {"notes": ["The Born charges, as means over directions and each element's atoms, are 3.03 for Pb and −1.01 for S. A line's dipole needn't follow from the mean Born charges, since their principal values run from 1.78 to 4.33 for Pb and from −4.24 to 1.50 for S."]}, "run_times": {"this_property": ["r²SCAN+rVV10 finite-difference Γ-point phonons with their ground state (8 atoms, 180 k-points): 58 s on 16 vCPUs (AMD EPYC).", "r²SCAN DFPT permittivity and Born charges with their ground state (8 atoms, 180 k-points, further k-points of its own for the field's response): 80 s on 16 vCPUs (AMD EPYC).", "Together these used 37 vCPU-minutes."]}}